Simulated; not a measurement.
{"formula": "SrLaBi", "space_group": "P4/nmm", "property": "optical response and colour of a metal", "method": {"name": "r²SCAN+rVV10", "program": "dft", "known_error": "In our tests on 21 metals, its reflectance near 633 nm missed the measured one by 4 percentage points in the median, but by 19 to 28 in copper, TiN and AuAl₂, and in an earlier test by 38 in VN."}, "notes": ["The spectrum is that of independent particles, without local fields or spin–orbit coupling. The free electrons' damping isn't calculated, but taken as 0.1 eV. The transitions between bands are smeared by 0.1 eV, and their lifetimes, which would smooth peaks and dips, are left out.", "A reflectance is a flat surface's at normal incidence, and the colour is that of its mirror reflection in daylight. They and ε are means over polarisations. The film is free-standing and has that mean ε, and the sunlight is AM1.5G. The sphere is far smaller than the wavelength, and a value for a range is a mean over photon energy. The dip is the lowest clear local minimum from 390 to 750 nm, and its place is only rough.", "These are the figures of the magnetic order that is given, and can change much with that order. The plasma energy and colour can be far off if the moments are false. r²SCAN+rVV10 misplaces the f levels of La, so the transitions from or to them are unreliable.", "The lowest plasmon is taken as the first energy at which ε₁ rises through zero with an ε₂ under 2, or under 5 if that zero is sharp. The strongest peak of energy loss can lie far higher. Over 8 eV ε₁ often grazes zero, so the plasmon can be many eV wide, and another zero could have counted. Its energy hasn't been tested against measurement."], "caution": "The crystal's structure or ground state is in some doubt; see the notes after the results.", "values": {"unscreened_plasma_energy_of_free_electrons_eV": 2.3, "least_unscreened_plasma_energy_over_polarisations_eV": 0.7, "polarisation_of_plasmon_and_onset": "across c", "lowest_plasmon_eV": 11.09, "interband_onset_eV": null, "reflectance_percent": {"450 nm": 44, "550 nm": 33, "633 nm": 37, "650 nm": 37}, "permittivity_at_633_nm": {"ε1": 7.1, "ε2": 9.4}, "dip_in_reflectance": {"wavelength_nm": 540, "reflectance_percent": 33}, "interband_ε2": {"0.5 eV": 11, "0.75 eV": 14, "1 eV": 13, "1.25 eV": 13, "1.5 eV": 12, "2 eV": 9.3, "3 eV": 17, "5 eV": 6.0}, "colour_CIELAB": {"L*": 66, "a*": 7, "b*": -10, "C*": 13}, "sunlight_absorbed_by_an_opaque_piece_percent": 59, "daylight_through_a_10_nm_film_percent": 43, "width_of_hyperbolic_range_eV": 0.07, "absorption_of_a_small_sphere_in_water_um2_per_um3": {"400 to 700 nm": 11, "700 to 1350 nm": 6.8}, "mean_interband_ε2_from_800_to_2500_nm": 13}, "structure": {"origin_choice": 2, "cell": {"a": 4.825, "c": 9.298}, "sites": [["Sr", "2c", 0.25, 0.25, 0.3539], ["La", "2a", 0.75, 0.25, 0], ["Bi", "2c", 0.25, 0.25, 0.7266]], "relaxed_in": "r²SCAN+rVV10", "starting_structure": "a calculated one from the Alexandria database"}, "ground_state": {"method": "r²SCAN+rVV10", "program": "dft", "energy_above_hull_meV_per_atom": 35, "magnetic_order": "ferromagnetic", "kind_of_order_is_decided_in_this_method": false}, "notes_on_the_results": {"notes": ["The free electrons' plasma energy is 2.30 eV (2.8 across c and 0.7 along c). The plasmon is given for light polarised across c, where the crystal conducts best. That polarisation's ε₁ first rises through zero at 0.61 eV, but with an ε₂ of 20 that is too damped to count as a plasmon. The lowest zero that is sharp, or has little loss, is the plasmon at 11.09 eV.", "Up to 8 eV, the mean ε₂ of the transitions between bands has local peaks of 14 at 0.9 eV and 18 at 3.1 eV. For light polarised across c, the ε₂ of the transitions between bands is already over 1 at 0.3 eV, the lowest energy that is looked at, so no onset is given. A clear window, in which it stays under 1 just above the plasmon, is looked for only where the plasmon lies under 5 eV.", "Between 0.5 and 5 eV, a small sphere of it in water absorbs with its most prominent peak at 2.16 eV, where its cross-section for each volume is 12 μm² per μm³ and ε is 4.0 + 8.7i for the polarisation that absorbs most. By 5 eV that cross-section has risen further, to 76. The sphere's plasmon needs ε₁ near −3.5 and a small ε₂.", "From 0.3 eV, the lowest energy that is looked at, to 0.37 eV the crystal is hyperbolic: ε₁ is negative for one polarisation and positive for another, and in both larger in size than ε₂. The loss matters least at 0.30 eV, where ε is −55 + 46i across c and 11 + 4.5i along c. Its upper end is set by the negative ε₁, and just beyond it ε is −29 + 30i across c.", "The remaining notes are on the crystal's structure and ground state.", "The magnetic order is undecided, since a rougher run with opposed spins, which are slight within the atomic spheres, ended near or below parallel spins and wasn't followed up. DFT often gives a metal weak moments that the real one lacks, so this one's may not be real."]}, "run_times": {"this_property": ["r²SCAN+rVV10 single point with independent-particle optics (6 atoms, 400 k-points, 100-point k-mesh for the optics, 130 bands, k·p interpolation between the k-points, spin-polarised): 2.9 min on 4 vCPUs (Intel Xeon)."]}}